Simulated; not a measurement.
{"formula": "Rb3Pb2MnF9", "space_group": "P-3m1", "property": "magnetic ground state among collinear orders", "method": {"name": "r²SCAN+U (U = 1.7 eV on Mn)", "program": "dft", "known_error": "On oxides and halides with a U in our tests, it told rightly whether a magnet has a net moment or is an antiferromagnet in 158 of 184, missed measured ordered moments by 0.3 μB on average, and gave an order to 10 of 11 that really have none. Its competing phases and elements may have used any of our builds. Put on one zero, their energies agreed within 0.13 meV per atom in nine of ten, but about one magnetic run in fifty ended in another state."}, "notes": ["The moments are spins alone, and a site's is that within a sphere whose radius is about 0.4 of its atom's shortest bond.", "The values with spin–orbit coupling rest on a further run, with no atom moved and the spins started along c. All the others leave it out.", "In our tests on five chlorides and bromides, the gap in r²SCAN with a U was up to 1.5 eV too narrow. We have tested no fluoride, whose gap may be several eV too narrow.", "With spin–orbit coupling a gap in r²SCAN+U is usually too narrow, so it needn't be nearer the real one than the gap without."], "caution": "Some of these results are doubtful; see the notes after them.", "values": {"magnetic_order": "ferromagnetic", "kind_of_order_is_decided_in_this_method": false, "net_moment_μB_per_formula_unit": 5.0, "magnetisation_T": 0.2, "site_moments_μB": {"Mn": 4.24}, "with_spin_orbit": {"sizes_of_spin_moments_μB": {"Mn": 4.24}, "net_spin_moment_μB_per_formula_unit": 5.0}, "without_it_on_the_same_k_points": {"sizes_of_spin_moments_μB": {"Mn": 4.24}, "net_spin_moment_μB_per_formula_unit": 5.0}, "list_of_orders": [{"order": "spins opposed in none of the Mn–Mn pairs at 6.50 Å and all at 7.97 Å", "energy_meV_per_magnetic_atom": -0.6}, {"order": "spins opposed in 2/3 of the Mn–Mn pairs at 6.50 Å and none at 7.97 Å", "energy_meV_per_magnetic_atom": -0.4}, {"order": "spins opposed in 2/3 of the Mn–Mn pairs at 6.50 Å and all at 7.97 Å", "energy_meV_per_magnetic_atom": -0.2}, {"order": "parallel spins", "energy_meV_per_magnetic_atom": 0}]}, "structure": {"cell": {"a": 6.502, "c": 7.969}, "sites": [["Rb", "1a", 0, 0, 0], ["Rb", "2d", "1/3", "2/3", 0.3381], ["Pb", "2d", "1/3", "2/3", 0.8162], ["Mn", "1b", 0, 0, 0.5], ["F", "3e", 0.5, 0, 0], ["F", "6i", 0.1528, 0.8472, 0.6525]], "relaxed_in": "r²SCAN+U (U = 1.7 eV on Mn)", "starting_structure": "a calculated one from the Alexandria database"}, "ground_state": {"method": "r²SCAN+U", "program": "dft", "energy_above_hull_meV_per_atom": 46}, "notes_on_the_results": {"notes": ["By their coarse meshes of k-points, the list's energies can be several meV off.", "The lowest orders that were compared lie within 1 meV per magnetic atom of each other, so in this method the crystal would order only below about 10 K, if at all, unless other pairs of spins couple more strongly.", "The magnetic order is undecided, since the lowest states are too close to rank with confidence. One of them has opposed spins and no net moment, and the values are for another.", "No state is clearly lower than this one, of those found from four collinear starts. The list's distances and energies, per Mn, are from rougher runs with fewer k-points, on the structure relaxed from parallel spins. With the full k-points, and relaxed only where that promised a gain, the best other state lies 0.1 meV per Mn lower. That is so slight that parallel spins are shown by convention. The gap depends on the order: in r²SCAN+U and on the same k-points, another state, with opposed spins and no net moment, has a gap that is 0.11 eV wider. In the rougher runs, an opposed order at −0.6 meV per Mn has a gap in r²SCAN+U that is 0.18 eV wider than parallel spins'."]}}